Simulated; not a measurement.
{"formula": "Cu2Mg3Cl8", "space_group": "C2/m", "property": "one free layer's structure and bands, and the energy to peel it off the crystal", "method": {"name": "r²SCAN+rVV10, with HSE06 for the gap that is marked so", "program": "dft", "known_error": "In our tests its exfoliation energies lay within the wide scatter of measurements for three crystals and 35% under the one measurement for a fourth, the gaps of 11 monolayers were on average a fifth narrower than tunnelling spectra give on a substrate (which itself narrows them), and the ionisation energies of three dichalcogenides were within 0.15 eV of the usual values on a substrate, so that with the narrow gaps their affinities came out 0.4 to 0.6 eV too large, while wide-gap BN's ionisation energy was 1.5 eV too small. Those tests were all without HSE06."}, "notes": ["The layer's values leave out spin–orbit coupling.", "The layer was relaxed with about 14 Å of vacuum between its images, keeping its symmetry, and wasn't tested for distortions or unstable vibrations. Its cell is converged to about 0.3% by its stress, with any steps made between relaxations in fixed cells.", "The space group and the ground state are the bulk crystal's, as are the sizes of the errors in the later notes, though their warnings about the method hold for the layer too.", "The remaining notes are on the crystal's structure and ground state.", "r²SCAN binds monovalent Cu in halides too weakly against divalent Cu and the metal, by 0.3 to 0.5 eV for each Cu atom in our tests against measurement. So it makes the real CuCl, CuBr and CuI unstable, and halides with less Cu too stable.", "r²SCAN+rVV10 puts Cu's and Ag's filled d levels too high, so such a compound's gap is typically 1 to 2 eV too narrow, and can close."], "caution": "Some of these results are doubtful; see the notes after them.", "values": {"exfoliation_energy_meV_per_Å2": 14.6, "exfoliation_energy_meV_per_atom": 52, "layer_band_gap_eV": 3.46, "layer_gap_is_direct": true, "layer_valence_top_at": "Γ", "layer_conduction_bottom_at": "Γ", "layer_band_gap_hse06_eV": 4.89, "layer_ionisation_energy_eV": 5.93, "layer_electron_affinity_eV": 2.46, "layer_magnetic_order": "none", "layer_thickness_between_outermost_nuclei_Å": 2.91, "layer_strain_when_freed_percent": {"least": -0.4, "greatest": -0.3}, "layer_spacing_in_the_crystal_Å": 5.84, "shortest_contact_between_layers_Å": 3.15}, "structure": {"free_layer": {"layer_group_in_its_standard_setting": "p2/m11", "cell": {"a": 6.312, "b": 7.307, "gamma": 90.0}, "columns": ["element", "x", "y", "height_Å"], "atoms": [["Cu", 0.4971, 0.5, -1.272], ["Cu", 0.5029, 0.5, 1.272], ["Mg", 0.0, 0.2504, 0.0], ["Mg", 0.0, 0.7496, 0.0], ["Mg", 0.5, 0.0, 0.0], ["Cl", 0.1429, 0.5, -1.455], ["Cl", 0.6752, 0.2361, -1.44], ["Cl", 0.6752, 0.7639, -1.44], ["Cl", 0.1699, 0.0, -1.355], ["Cl", 0.8301, 0.0, 1.355], ["Cl", 0.3248, 0.2361, 1.44], ["Cl", 0.3248, 0.7639, 1.44], ["Cl", 0.8571, 0.5, 1.455]], "relaxed_in": "r²SCAN+rVV10"}, "bulk_crystal": {"cell": {"a": 12.438, "b": 7.336, "c": 6.334, "beta": 110.15}, "sites": [["Cu", "4i", 0.3872, 0, 0.9248], ["Mg", "2a", 0, 0, 0], ["Mg", "4h", 0, 0.2522, 0.5], ["Cl", "4i", 0.1178, 0, 0.7476], ["Cl", "4i", 0.3772, 0, 0.2725], ["Cl", "8j", 0.1203, 0.2354, 0.2572]], "relaxed_in": "r²SCAN+rVV10", "starting_structure": "a calculated one from the Alexandria database"}}, "ground_state": {"method": "r²SCAN+rVV10", "program": "dft", "energy_above_hull_meV_per_atom": 20, "magnetic_order": "none"}, "notes_on_the_results": {"notes": ["Where the edges lie is less sure than the gap, since other valleys may come close.", "In HSE06, by the DFT code, at the same positions and without spin–orbit coupling, the layer's gap is 4.89 eV, direct or nearly so. The crystal's gap in HSE06 is 4.66 eV.", "The shortest contact between the crystal's layers is Cu–Cl, which may be partly a chemical bond, unlike those in the van der Waals crystals of our tests."]}, "run_times": {"this_property": ["r²SCAN+rVV10 single point, 9 runs (13 atoms): from 17 s (60 k-points) to 25 s (16 k-points, cell with vacuum) on 4 vCPUs (Intel Xeon), summing to 3.0 min.", "r²SCAN+rVV10 single point, 3 runs (13 atoms, 60 k-points): 5 to 6 s each on 16 vCPUs (AMD EPYC), summing to 16 s.", "r²SCAN+rVV10 relaxation in a fixed cell, 4 runs (13 atoms, 12 k-points, cell with vacuum): from 6 s (4 steps) to 15 s (5 steps) on 16 vCPUs, summing to 35 s.", "r²SCAN+rVV10 single point with band energies, 2 runs (13 atoms, 16 k-points, cell with vacuum): 7 s (bands at 10 k-points) and 40 s (bands at 56 k-points) on 16 vCPUs.", "HSE06 single point with band energies, 2 runs (13 atoms): 8 s (3×3×3 k-mesh, bands at 2 k-points) and 17 s (9 k-points, bands at 1 k-point, cell with vacuum) on 16 vCPUs (AMD EPYC).", "Together these used 45 vCPU-minutes."]}}